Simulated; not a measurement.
{"formula": "PuSnBr6", "space_group": "C2/m", "property": "effective masses", "method": {"name": "r²SCAN+rVV10 without spin–orbit coupling or phonons, as the bare bands' conductivity masses, averaged over each edge's carriers at 300 K", "program": "The DFT code and BoltzTraP2 26.3.1"}, "notes": ["A carrier's mass is the harmonic mean over directions.", "The distance to the next band is the least at one k-point, among the states within 0.1 eV of the edge.", "The moments are held in their order, which a real crystal may have lost at 300 K. Another order, even of nearly the same energy, can halve or double a heavy mass.", "Values are capped at 50 mₑ. A heavier mass is only rough, and the interpolation's noise can make it far too light.", "The magnetic cell is 4 times as large as the crystal's primitive cell. That folds the bands, so the next band can be the same one, brought from another wavevector.", "In reality an actinide's 5f bands are much changed by spin–orbit coupling and by correlation, which are left out, so the figures for any edge that is made of them are only a rough guide.", "The remaining notes are on the crystal's structure and ground state.", "A partly filled 5f shell has several states in r²SCAN, and a calculation can end in one that is up to 0.1 eV per atom above the lowest, with another gap and another ranking of the magnetic orders.", "r²SCAN puts the filled 5f levels of plutonium too high and the empty ones too low, so the real gap may be much wider than r²SCAN's, as it was by 1.5 to 2 eV in our tests of three dioxides.", "The ground state's band edges weren't searched for again with spin–orbit coupling, so its gap with that may be too wide. The ground state's two gaps alone don't show whether spin–orbit coupling has inverted the bands.", "r²SCAN+rVV10 can choose the wrong magnetic order, or give one to a crystal that really has none."], "caution": "Some of these results are doubtful; see the notes after them.", "values": {"electron_mass_mₑ": 13, "electron_masses_by_direction_mₑ": {"at 9° from a": 5.2, "at 9° from the normal to the ab plane": 24, "along b": "over 50"}, "electron_mass_within_layers_mₑ": 8.5, "electron_density_of_states_mass_mₑ": 7.4, "effective_density_of_conduction_states_at_300_K_per_cm3": 5.1e+20, "distance_to_the_next_conduction_band_of_its_spin_eV": 0.1, "hole_mass_mₑ": 3.0, "hole_masses_by_direction_mₑ": {"along [101]": 1.5, "along b": 6.0, "along [10−1]": 6.9}, "hole_mass_within_layers_mₑ": 2.4, "hole_density_of_states_mass_mₑ": 3.5, "effective_density_of_valence_states_at_300_K_per_cm3": 1.6e+20, "distance_to_the_next_valence_band_of_its_spin_eV": 0.06}, "structure": {"cell": {"a": 7.084, "b": 11.505, "c": 7.036, "beta": 106.21}, "sites": [["Pu", "2a", 0, 0, 0], ["Sn", "2d", 0, 0.5, 0.5], ["Br", "4i", 0.2563, 0, 0.7689], ["Br", "8j", 0.2329, 0.165, 0.2475]], "relaxed_in": "r²SCAN+rVV10", "starting_structure": "a calculated one from the Alexandria database"}, "ground_state": {"method": "r²SCAN+rVV10", "program": "dft", "energy_above_hull_meV_per_atom": 82, "magnetic_order": "antiferromagnetic", "kind_of_order_is_decided_in_this_method": false}, "notes_on_the_results": {"notes": ["Electrons: 5.19 mₑ at 9° from a, 23.5 at 9° from the normal to the ab plane and 550 along b, with a harmonic mean of 12.6. Within the layers the mass runs from 5.19 mₑ at 9° from a to 23.5 at 9° from the normal to the ab plane, with a harmonic mean of 8.50. Their density-of-states mass, with all bands and valleys, is 7.42 mₑ. At the edge's own wavevector, the next band of its spin lies 0.29 eV higher. Among the states within 0.1 eV of the edge, that vertical distance falls to about 0.10 eV.", "The gap of these bands, 0.11 eV, is well under HSE06's, 0.51, so their edges may be other states than the real ones, or have other shapes.", "The remaining notes are on the crystal's structure and ground state.", "The ground state's moments on plutonium are the spins alone, without the orbital moments that spin–orbit coupling brings. The real moments on plutonium, and their order, may be quite different, or they may vanish."], "on_the_method": {"known_error": "We have no test on magnets or on bands as narrow as its electrons' and holes', whose masses depend strongly on the functional, and whose real carriers often hop as small polarons."}}, "run_times": {"this_property": ["r²SCAN+rVV10 single point with band energies, 10 runs (32 atoms, 120 k-points, spin-polarised): from 11 min (bands at 129 k-points) to 32 min (bands at 136 k-points) on 16 vCPUs, summing to 3.7 h.", "BoltzTraP2, band interpolation and Boltzmann transport (32 atoms, 16 bands, 570 irreducible k-points): 9 s on 4 vCPUs (AMD EPYC).", "Together these used 59 vCPU-hours."]}}